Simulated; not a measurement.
{"formula": "Y6Si2C", "space_group": "P2_1/c", "property": "magnetic moments under pressure", "method": {"name": "r²SCAN, from cells of slightly less and more volume with the shape and atoms relaxed, at 0 K", "program": "dft", "known_error": "In our tests of r²SCAN on three strongly magnetic metals, the net moment's fall with pressure was within 12% of the measured one in two of them, but three times too small in YFe₂, and in 29 crystals whose d ln m/d ln V was 1 or more, another meta-GGA found no magnetic order in half, and typically differed by a factor of two in the rest."}, "notes": ["The remaining notes are on the crystal's structure and ground state.", "r²SCAN can give a metal moments that are too large, or that the real one lacks, and can choose the wrong order."], "caution": "The crystal's structure or ground state is in some doubt; see the notes after the results.", "values": {"log_moment_slope_with_log_volume": -0.4, "hydrostatic_bulk_modulus_GPa": 63.8}, "structure": {"cell": {"a": 6.331, "b": 7.518, "c": 11.256, "beta": 122.52}, "sites": [["Y", "4e", 0.1241, 0.0334, 0.246], ["Y", "4e", 0.2032, 0.6965, 0.0545], ["Y", "4e", 0.3761, 0.1671, 0.0554], ["Si", "4e", 0.3108, 0.1115, 0.7505], ["C", "2a", 0, 0, 0]], "relaxed_in": "r²SCAN", "starting_structure": "a calculated one from the Alexandria database"}, "ground_state": {"method": "r²SCAN", "program": "dft", "energy_above_hull_meV_per_atom": 16, "magnetic_order": "ferromagnetic", "kind_of_order_is_decided_in_this_method": false}, "notes_on_the_results": {"notes": ["With 2% less and more volume (steps of 0.02 in ln V), and the shape and atoms relaxed, in the same magnetic order, the pressure changes by +1.32 and −1.23 GPa, which is a bulk modulus of 63.8 GPa. Each 1% of volume changes a by 0.41%, b by 0.27% and c by 0.33%, and the angles too.", "The integral of the spin density's size, which is 0.42 μB per atom, changes by +0.80% when squeezed and by −0.81% when stretched, so d ln m/d ln V is −0.40. The net moment changes by +0.040 and −0.042 μB per formula unit.", "The remaining notes are on the crystal's structure and ground state.", "The magnetic order is undecided, since a rougher run with opposed spins, which are slight within the atomic spheres, ended near or below parallel spins and wasn't followed up."]}, "run_times": {"this_property": ["r²SCAN relaxation in a fixed cell, 7 runs (18 atoms, 200 k-points, spin-polarised): from 31 s (1 step) to 2.7 min (4 steps) on 16 vCPUs, summing to 12 min."]}}